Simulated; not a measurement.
{"formula": "NiCo3O8", "space_group": "Cmc2_1", "property": "altermagnetism and spin splitting", "method": {"name": "r²SCAN+U (U = 2.4 eV on Ni and 2.3 eV on Co)", "program": "dft", "known_error": "Its classing of a given order agreed with a second analysis for all 137 antiferromagnets in our tests, so it is as sure as the calculated order and structure."}, "notes": ["The remaining notes are on the crystal's structure and ground state.", "In our tests on oxides, the gap in r²SCAN with a U missed measured ones by 0.5 eV on average, and was about as often too wide as too narrow.", "r²SCAN+U can choose the wrong magnetic order, or give one to a crystal that really has none.", "With a U, an order of the d orbitals can distort a crystal far more than it really does."], "caution": "The crystal's structure or ground state is in some doubt; see the notes after the results.", "values": {"is_altermagnet": false, "largest_spin_moment_within_a_sphere_μB": 0.98, "best_other_order_less_best_altermagnet_meV_per_magnetic_atom": -2.9}, "structure": {"cell": {"a": 5.565, "b": 9.576, "c": 8.446}, "sites": [["Ni", "4a", 0, 0.1643, 0], ["Co", "4a", 0, 0.3298, 0.2723], ["Co", "8b", 0.2494, 0.0827, 0.2764], ["O", "4a", 0, 0.0192, 0.1452], ["O", "4a", 0, 0.1678, 0.387], ["O", "4a", 0, 0.3318, 0.8779], ["O", "4a", 0, 0.4975, 0.1635], ["O", "8b", 0.2211, 0.2386, 0.1416], ["O", "8b", 0.2475, 0.4195, 0.3826]], "relaxed_in": "r²SCAN+U (U = 2.4 eV on Ni and 2.3 eV on Co)", "starting_structure": "a calculated one from the Materials Project"}, "ground_state": {"method": "r²SCAN+U", "program": "dft", "energy_above_hull_meV_per_atom": 199, "magnetic_order": "antiferromagnetic"}, "notes_on_the_results": {"notes": ["In the calculated order, spins are parallel out to 2.74 Å, and opposed in all of the Co1–Co2 pairs at 2.79 Å. An element's sites are numbered as they come in the structure. The real crystal's pattern can be another.", "It isn't an altermagnet, since a translation takes one spin's atoms to the other's, which makes the two spins' bands the same at every k-point. Of the orders that were searched, the best altermagnet lies 2.9 meV per Co higher. That compares the best order of each sort on the structure and k-points of the search's rougher runs, and so leaves out what each gains by relaxing.", "The remaining notes are on the crystal's structure and ground state.", "The crystal's structure is within 0.1 Å of space group P6_3mc.", "The crystal's relaxation began in space group P6_3mc with 24 atoms in the primitive cell, and didn't keep that symmetry.", "Another structure of this formula, one from the Materials Project in space group R-3m, lies 23 meV per atom below the crystal."]}}